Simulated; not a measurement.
{"material": "amorphous Hf₈₁Ba₁₉ oxide", "family": "amorphous high-κ oxides", "design": {"base": "Hf", "second": "Ba", "second_percent": 19, "third": null, "third_percent": 0, "fourth": null, "fourth_percent": 0, "nitrogen": 0}, "nominal_atomic_percent": {"Ba": 6.76, "Hf": 28.83, "O": 64.41}, "method": "The learned potential PET-MAD-S 1.6 cooled 6 melts of about 101 atoms (starting temperature 4100 to 4500 K) at 90 to 99 K/ps, with its pressure corrected to DFT's, to 45% of their starting temperature, and then to 300 K in a few ps. r²SCAN+rVV10 then relaxed each glass's atoms and volume at 0 K. Springs kept the hot anions from pairing. So fast a quench leaves more disorder than a real glass has, and the composition may really crystallise or unmix. VASP then calculated the cells in r²SCAN+rVV10 at one k-point, without spin. A cell counts as relaxed if no force is over 0.15 eV/Å. A learned potential proposes how the ions follow a strain or a field, and directions in which it slides are pinned. That can leave one cell's modulus a fifth too high. The moduli are Voigt's averages, an upper bound. Neighbours are counted within 1.32 times the cation's usual distance to its three nearest anions, and their means are over the cations. The mean bond length averages each kind of bond's median. The formation energy is from the elements' crystals and molecules, whose runs had their own cutoff and k-meshes, with no correction. The electrons' responses are plain r²SCAN's. The spectrum is of independent electrons on a finer mesh, with the empty bands raised by HSE06's shift. Tauc's line is fitted where α is 30,000 to 200,000 per cm, and no gap is given where it ends well below the cells' lowest transitions. The index is at 633 nm, from ε∞ in a finite field, with that spectrum's dispersion.", "check_against_measurements": {"summary": "Against measurements on dense films and bulk glasses of oxides and oxynitrides, this method's mean error, and its root-mean-square error in a change, were: density 1% low and 5% (45 cases); Young's modulus 18% low and 21% (29 cases); index 1% high and 3% (34 cases); dielectric constant κ 3% low and 37% (76 cases); Tauc gap 13% low and 23% (31 cases, and 1 with no value). Over amorphous materials of all sorts, they were 1% high and 2% for 50 bond lengths, and 1% high and 13% for 53 coordination numbers. No formation energy or thermal conductivity was compared.", "properties": {"density": {"bar": "met", "least_change_taken_as_resolved": "12%"}, "Young's modulus": {"bar": "missed, with an error in a change of 21% (23% among films), against a bar of 11% and 64% for predicting no change", "least_change_taken_as_resolved": "26%"}, "refractive index": {"bar": "missed, with an error in a change of 4.1% among films, against a bar of 3.5% and 19% for predicting no change", "least_change_taken_as_resolved": "7%"}, "dielectric constant κ": {"bar": "missed, with an error in a change of 37% (45% among films), against a bar of 15% and 90% for predicting no change", "least_change_taken_as_resolved": "57%"}, "Tauc gap": {"bar": "missed, with an error in a change of 23%, against a bar of 9% and 39% for predicting no change", "least_change_taken_as_resolved": "26%"}, "mean bond length": {"bar": "missed, with an error in a change of 2.7% among films, against a bar of 2% and 22% for predicting no change", "least_change_taken_as_resolved": "4%"}, "mean coordination number": {"bar": "missed, with an error in a change of 13% (15% among films), against a bar of 10% and 69% for predicting no change", "least_change_taken_as_resolved": "17%"}}}, "density_g_per_cm3": {"mean": 8.373, "standard_error": 0.088, "cells": 6}, "youngs_modulus_gpa": {"mean": 111.652, "standard_error": 3.678, "cells": 6}, "refractive_index": {"mean": 2.01, "standard_error": 0.011, "cells": 4}, "static_dielectric_constant": {"mean": 17.385, "standard_error": 0.596, "cells": 4}, "tauc_gap_ev": {"mean": 5.535, "standard_error": 0.102, "cells": 4}, "mean_coordination": {"mean": 6.521, "standard_error": 0.044, "cells": 6}, "mean_bond_length_angstrom": {"mean": 2.268, "standard_error": 0.009, "cells": 6}, "formation_energy_ev_per_atom": {"mean": -3.664, "standard_error": 0.005, "cells": 6}, "reuss_lower_bound_on_youngs_modulus_gpa": 104.224, "neighbours": {"Ba": {"O": {"number": 8.146, "median_distance_angstrom": 2.824}}, "Hf": {"O": {"number": 6.138, "median_distance_angstrom": 2.094}}, "O": {"Ba": {"number": 0.859, "median_distance_angstrom": 2.824}, "Hf": {"number": 2.746, "median_distance_angstrom": 2.094}}}, "spectrum": {"note": "Near and below the gap it includes the defect states that so fast a quench leaves.", "photon_energy_ev": [4.5, 5.0, 5.5, 6.0, 6.5, 7.0, 7.5, 8.0, 8.5], "epsilon_2": [0.0, 0.0, 0.032, 0.329, 1.29, 2.653, 3.912, 4.741, 5.022]}, "notes_on_the_results": {"remarks": ["HSE06's highest filled and lowest empty levels at Γ, which may be a defect's, lie 5.57, 5.52, 5.30, 5.25 eV apart in the cells. It puts the six levels on each side of the gap 1.08 eV further apart, on average, than r²SCAN does.", "Tauc's line is fitted to the cells' mean r²SCAN spectrum of independent electrons, raised by that much, where α is 30,000 to 200,000 cm⁻¹. α first reaches 10,000 cm⁻¹ at 5.70 eV and 100,000 cm⁻¹ at 6.30 eV.", "The cells' own indices are 2.016, 2.008, 1.983, 2.035, and those cells' mean density is 8.413 g/cm³."]}, "run_times": ["melt and quench on the learned potential PET-MAD-S 1.6 (with VASP's single points, to correct its pressure), 6 runs (99 to 101 atoms): 4,856 to 14,527 s each on 4 vCPUs (AMD EPYC, Intel Xeon).", "r²SCAN+rVV10 relaxation in VASP, 6 runs (99 to 101 atoms): 347 to 1,986 s each on 16 vCPUs (AMD EPYC, Intel Xeon).", "r²SCAN response to a field in VASP, 4 runs (99 to 101 atoms): 1,092 to 2,416 s each on 16 vCPUs (AMD EPYC, Intel Xeon).", "r²SCAN+rVV10 force constants in VASP, 4 runs (99 to 101 atoms): 653 to 1,000 s each on 16 vCPUs (AMD EPYC).", "r²SCAN+rVV10 elastic constants in VASP, 6 runs (99 to 101 atoms): 1,037 to 1,641 s each on 16 vCPUs (AMD EPYC, Intel Xeon).", "HSE06 levels in VASP, 4 runs (99 to 101 atoms): 301 to 520 s each on 16 vCPUs (AMD EPYC, Intel Xeon).", "r²SCAN optical spectrum in VASP, 4 runs (99 to 101 atoms): 592 to 1,145 s each on 16 vCPUs (AMD EPYC, Intel Xeon)."]}